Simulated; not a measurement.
{"formula": "Y3HfBi5", "space_group": "P6_3/mcm", "property": "electric field gradients and quadrupole couplings", "method": {"name": "r²SCAN+rVV10", "program": "dft", "known_error": "In our tests on 74 crystals, 83 quadrupole couplings of various elements lay typically 10% from the measured ones, and within 25% four times in five, though small ones can be far off."}, "notes": ["The gradients are for atoms at rest. Vzz is the tensor's principal value of largest size. A coupling is the size of eQVzz/h, for the isotope's tabulated quadrupole moment Q (Stone, IAEA, INDC(NDS)-0833, 2021, and for Bi arXiv:2503.19488). A site's number counts its element's sites in the structure's order. The gradients are calculated with harder PAW data than usual, which can change the gradients at elements other than Bi by about a tenth.", "Spin–orbit coupling is left out, which can move the gradients at and beside Hf and Bi. In our tests it moved some heavy elements' by next to nothing, and Bi's in Bi₂Se₃ by over half."], "caution": "Some of these results are doubtful; see the notes after them.", "values": {"sites": {"Y": {"Vzz_1e21_V_per_m2": 1.86, "asymmetry": 0.55}, "Hf": {"Vzz_1e21_V_per_m2": -18.4, "asymmetry": 0.0, "isotope": "177Hf", "quadrupole_coupling_size_MHz": 1496, "highest_NQR_line_MHz": 320}, "Bi1": {"Vzz_1e21_V_per_m2": 62.8, "asymmetry": 0.0, "Vzz_axis": "along c (towards a neighbouring Bi)", "isotope": "209Bi", "quadrupole_coupling_size_MHz": 641, "highest_NQR_line_MHz": 107}, "Bi2": {"Vzz_1e21_V_per_m2": 11.8, "asymmetry": 0.27, "Vzz_axis": "along c", "isotope": "209Bi", "quadrupole_coupling_size_MHz": 120, "highest_NQR_line_MHz": 19.9}}}, "structure": {"cell": {"a": 9.498, "c": 6.364}, "sites": [["Y", "6g", 0.38, 0, 0.25], ["Hf", "2b", 0, 0, 0], ["Bi", "4d", "1/3", "2/3", 0], ["Bi", "6g", 0.7323, 0, 0.25]], "relaxed_in": "r²SCAN+rVV10", "starting_structure": "a guess, made by putting other elements into another crystal's structure, and relaxing or resizing it with learned potentials"}, "ground_state": {"method": "r²SCAN+rVV10", "program": "dft", "energy_above_hull_meV_per_atom": 59, "magnetic_order": "none"}, "notes_on_the_results": {"notes": ["By Löwdin's projections, Bi1's p orbital along the axis of Vzz holds 0.98 electrons, and the two across it 1.30 each on average; Bi2's p orbital along the axis of Vzz holds 1.21 electrons, and the two across it 1.24 each on average. These counts move charge from anions to cations, so they compare only between sites with like neighbours, and to about 0.03 electron. In our tests such counts followed large changes of a gradient, but not always those of about 10%.", "At Y and Hf, a coarser mesh of k-points may change the gradient by up to a quarter, or by 0.04 × 10²¹ V/m² where it is small."]}, "run_times": {"this_property": ["r²SCAN+rVV10 single point with electric field gradients, 2 runs (18 atoms, 800 eV cutoff): 49 s (490 k-points) and 2.2 min (216 k-points) on 16 vCPUs.", "r²SCAN+rVV10 single point (18 atoms, 216 k-points): 30 s on 16 vCPUs (Intel Xeon).", "Together these used 57 vCPU-minutes."]}}